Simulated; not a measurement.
{"formula": "BaSrCuGeSi2", "space_group": "Fmmm", "property": "plasma frequency and Fermi velocity", "method": {"name": "r²SCAN", "program": "The DFT code and BoltzTraP2 26.3.1", "known_error": "In our tests on 28 metals, its plasma frequencies missed the measured ones by 13% in the median and were mostly too high, most of all in the magnets Fe and FeSn, at 1.7 and 2.6 times the measured."}, "notes": ["BoltzTraP2 interpolated the bands from 320 irreducible k-points. The sums over the Fermi surface are at 300 K, without spin–orbit coupling. The plasma frequency is Drude's, unscreened. All electrons are taken to have one mean free path λ, which isn't calculated. Correlations that make electrons heavier are left out."], "values": {"plasma_frequency_eV": 1.62, "rms_fermi_velocity_1e5_m_per_s": 4.16, "resistivity_times_mean_free_path_1e-16_ohm_m2": 79.5, "lowest_plasma_frequency_eV": 1.22, "highest_plasma_frequency_eV": 1.79, "resistivity_times_mean_free_path_along_best_axis_1e-16_ohm_m2": 63.9, "resistivity_times_mean_free_path_along_worst_axis_1e-16_ohm_m2": 136}, "structure": {"cell": {"a": 8.385, "b": 9.742, "c": 14.378}, "sites": [["Ba", "8h", 0, 0.244, 0], ["Sr", "8f", 0.25, 0.25, 0.25], ["Cu", "8i", 0, 0, 0.3368], ["Ge", "8i", 0, 0, 0.1702], ["Si", "16n", 0.245, 0, 0.4162]], "relaxed_in": "r²SCAN", "starting_structure": "a calculated one from the Open Quantum Materials Database"}, "ground_state": {"method": "r²SCAN", "program": "dft", "energy_above_hull_meV_per_atom": 13, "magnetic_order": "none"}, "notes_on_the_results": {"notes": ["The plasma frequency is 1.79 eV along c, 1.78 along a and 1.22 along b, with a root mean square of 1.62. On their own k-mesh, these sums have 0.14 states per eV and atom at the Fermi level.", "The resistivity times λ is 63.9 × 10⁻¹⁶ Ω m² along c, 68.0 along a and 136 along b, with a harmonic mean of 79.5."]}, "run_times": {"this_property": ["r²SCAN single point with band energies, 5 runs (12 atoms, 144 k-points): from 9 s (bands at 58 k-points) to 21 s (bands at 320 k-points) on 16 vCPUs (AMD EPYC), summing to 80 s.", "BoltzTraP2, band interpolation and Boltzmann transport, 3 runs (12 atoms, 5 bands): from 2 s (58 irreducible k-points) to 3 s (320 irreducible k-points) on 4 vCPUs, summing to 7 s.", "Together these used 22 vCPU-minutes."]}}